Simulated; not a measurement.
{"formula": "Ag2MnCr2Se6", "space_group": "C2/m", "property": "surface energy and band edges", "of": {"face": "(0 0 1)", "termination": "half a plane of Ag, with 3 Se at 1.99 Å beneath it as cut"}, "method": {"name": "r²SCAN on a slab, with HSE06 for the band edges that are marked so", "program": "dft", "known_error": "Magnets with a gap are untested, and on ten faces of other crystals ionisation energies were on average 0.8 eV too low in r²SCAN and 0.4 eV off in HSE06, and up to 1.7 and 1.1 too low."}, "notes": ["The slab was started in the crystal's magnetic order, and no other was tried at the face.", "The band edges given are the crystal's own.", "The surface stress is rough: in our test on one face of a metal, it went from 0.8 to 1.9 N/m with the mesh and the thickness.", "The moments are sizes, for each element's outermost atoms, however deep those lie. Each is within a sphere whose radius is about 0.4 of its atom's shortest bond, so a change in that bond at the face changes the value by that alone.", "The cut leaves half of one plane on each side, and a face that ends in a whole plane can have very different values.", "The slab's atoms weren't shaken in DFT, so any distortion that orders the orbitals at the face may have been missed. In our tests with a U on six faces whose ions have a choice of orbitals, shaking lowered two surface energies, by 12 and 23%.", "The slab is bare and stoichiometric. A learned potential (PET-OMat) chose its cut and starting positions, from which r²SCAN relaxed it, with its middle held. A reconstruction may have been missed.", "The remaining notes are on the crystal's structure and ground state.", "r²SCAN can choose the wrong magnetic order, or give one to a crystal that really has none."], "caution": "Some of these results are doubtful; see the notes after them.", "structure": {"cell": {"a": 6.359, "b": 11.011, "c": 6.921, "beta": 77.66}, "sites": [["Ag", "4g", 0, 0.1407, 0], ["Mn", "2c", 0, 0, 0.5], ["Cr", "4h", 0, 0.3322, 0.5], ["Se", "4i", 0.2812, 0, 0.7033], ["Se", "8j", 0.2113, 0.1667, 0.2934]], "relaxed_in": "r²SCAN", "starting_structure": "a calculated one from the Alexandria database", "slab": {"atoms": 88, "thickness_A": 27.0, "surface_cell": {"a": 6.36, "b": 11.01, "gamma": 90.0}}}, "values": {"surface_energy_J_per_m2": 0.44, "ionisation_energy_eV": 4.02, "electron_affinity_eV": 3.85, "ionisation_energy_hse06_eV": 4.07, "electron_affinity_hse06_eV": 3.79, "work_function_eV": 4.04, "gap_at_face_eV": 0.0, "tensile_surface_stress_averaged_over_directions_N_per_m": -0.2, "outer_atoms_move_out_from_slab_middle_A": {"Ag": -0.46}, "moment_within_spheres_of_topmost_atoms_μB": {"Mn": 3.38, "Cr": 2.92}, "their_moment_within_spheres_in_the_crystal_μB": {"Mn": 3.43, "Cr": 2.92}}, "ground_state": {"method": "r²SCAN", "program": "dft", "energy_above_hull_meV_per_atom": 31, "magnetic_order": "antiferromagnetic"}, "notes_on_the_results": {"notes": ["Relaxing forms new Ag–Se bonds of 2.64 Å in place of severed ones.", "It moves Ag atoms by up to 2.5 Å, so the values are of a face that has rearranged, and may no longer end as it was cut.", "The slab has no gap. That may be because its faces have states of their own, but also because its d or f electrons have filled other orbitals than in the crystal, so all its values are doubtful.", "HSE06 was run on a mesh that is coarse for a slab with no gap, so its band edges are less sure.", "The cut breaks 11.4 Ag–Se (2.68 to 2.87 Å) bonds per nm², besides 5.7 Ag–Se (3.22 Å) contacts, for the two new faces together.", "The remaining notes are on the crystal's structure and ground state.", "The crystal's relaxation moved far from the starting structure.", "Calculated moments can open a gap as narrow as this crystal's in one that is really a metal, as r²SCAN's do in TaSe₂, though a real gap may also be wider."]}, "run_times": {"this_property": ["The learned potential PET-OMat, first guess at the structure, which DFT may not use (22 atoms): 8 s on 4 vCPUs (Intel Xeon).", "The learned potential PET-OMat, screening and relaxations of candidate slabs, 4 runs: from 2.3 min (at most 96 atoms, 1 face) to 6.5 min (at most 124 atoms, 5 faces) on 16 vCPUs (AMD EPYC), summing to 18 min.", "r²SCAN relaxation in a fixed cell, 8 runs (spin-polarised, cell with vacuum): from 1.9 min (44 atoms, 24 k-points, 3 steps) to 14 min (110 atoms, 4 k-points, 17 steps) on 16 vCPUs, summing to 50 min.", "r²SCAN relaxation in a fixed cell (154 atoms, 12 k-points, spin-polarised, cell with vacuum, 5 steps): 12 min on 32 vCPUs (Intel Xeon).", "r²SCAN single point, 11 runs (spin-polarised): from 44 s (44 atoms, 8 k-points, cell with vacuum) to 15 min (22 atoms, 480 k-points) on 16 vCPUs, summing to 64 min.", "r²SCAN single point with band energies, 4 runs (spin-polarised): from 14 s (22 atoms, 24 k-points, bands at 1 k-point) to 11 min (88 atoms, 45 k-points, bands at 14 k-points, cell with vacuum) on 16 vCPUs (AMD EPYC), summing to 17 min.", "HSE06 single point with band energies, 2 runs (22 atoms, 24 k-points, bands at 3 k-points, spin-polarised): 59 to 85 s each on 32 vCPUs (AMD EPYC).", "PBEsol+U single point, 6 runs (22 atoms, 9 k-points, spin-polarised): 20 to 35 s each on 4 vCPUs (AMD EPYC), summing to 2.8 min.", "PBEsol+U search for the lowest filling of the orbitals (22 atoms, 9 k-points, spin-polarised, light settings): 54 s on 4 vCPUs (AMD EPYC).", "HSE06 single point with band energies (22 atoms, 24 k-points, bands at 5 k-points, spin-polarised): 1.8 min on 32 vCPUs (AMD EPYC).", "HSE06 single point (44 atoms, 8 k-points, spin-polarised, cell with vacuum): 14 min on 16 vCPUs (AMD EPYC).", "HSE06 single point (66 atoms, 8 k-points, spin-polarised, cell with vacuum): 29 min on 32 vCPUs (Intel Xeon).", "Together these used 68 vCPU-hours.", "These runs were for 3 cuts of its faces together."]}}